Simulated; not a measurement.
{"formula": "CaGdNi2Zn", "space_group": "Imm2", "property": "relaxed structure and formation energy", "method": {"name": "r²SCAN", "program": "dft", "known_error": "On alloys and other crystals with few anions or none in our tests, it missed measured formation enthalpies by 0.05 eV per atom and volumes by 1.5% on average. Its competing phases and elements may have used any of our builds. Put on one zero, their energies agreed within 0.13 meV per atom in nine of ten, but about one magnetic run in fifty ended in another state."}, "notes": ["A learned potential took the relaxation's first steps, and DFT finished it. No distortion of lower symmetry was looked for, except any that an order of spins or orbitals brings, so the crystal may be unstable against one.", "The hull is built from a list of measured and predicted phases of these elements, in the same method. Most of those were relaxed by a learned potential and then loosely by DFT, which in a few left the potential's cell as it was.", "In our tests the cohesive energies of 22 transition metals missed by 0.4 eV per atom on average, and a compound carries its elements' errors in proportion.", "The states at the Fermi level are averaged over about 0.1 eV.", "Our list of phases has no other structure of this formula, so none was compared.", "r²SCAN can choose the wrong magnetic order in a metal."], "values": {"formation_energy_eV_per_atom": -0.284, "energy_above_hull_meV_per_atom": 31, "cohesive_energy_eV_per_atom": 3.66, "band_gap_eV": 0.0, "states_at_fermi_level_per_eV_per_atom": 0.41, "unenhanced_sommerfeld_coefficient_mJ_per_K2_per_mol_of_atoms": 0.98, "density_g_per_cm3": 6.77, "volume_Å3_per_atom": 18.64, "magnetic_order": "antiferromagnetic", "kind_of_order_is_decided_in_this_method": true, "net_moment_μB_per_formula_unit": 0.0, "dimensions_of_bonding": 3, "is_polar": true, "nearest_neighbours_Å": {"Ni–Zn": 2.49, "Ca–Ni": 2.88, "Gd–Ni": 2.93}, "neighbours": {"Ca": "6 Ni (2 at 2.88 and 4 at 2.96 Å), 4 Zn (2 at 3.16 and 2 at 3.28 Å) and 5 Gd (1 at 3.36 and 4 at 3.49 Å)", "Gd": "6 Ni at 2.93 Å, 4 Zn (2 at 3.18 and 2 at 3.25 Å) and 5 Ca (1 at 3.36 and 4 at 3.49 Å)", "Ni": "2 Zn at 2.49 Å, 2 Ni at 2.56 and 2.82 Å, 3 Ca (1 at 2.88 and 2 at 2.96 Å) and 3 Gd at 2.93 Å", "Zn": "4 Ni at 2.49 Å, 4 Ca (2 at 3.16 and 2 at 3.28 Å) and 4 Gd (2 at 3.18 and 2 at 3.25 Å) [icosahedron]"}, "lowest_mixture_of_other_formulas": [{"formula": "Gd3Ni6Zn2", "space_group": "Im-3m", "share_of_atoms": 0.733, "formation_energy_eV_per_atom": -0.384, "structure_is_by_analogy": true}, {"formula": "Ca2Zn", "space_group": "I4/mmm", "share_of_atoms": 0.2, "formation_energy_eV_per_atom": -0.171, "structure_is_by_analogy": true}, {"formula": "Ca", "share_of_atoms": 0.067}], "energy_above_that_mixture_meV_per_atom": 31}, "structure": {"cell": {"a": 4.114, "b": 5.377, "c": 8.425}, "sites": [["Ca", "2a", 0, 0, 0], ["Gd", "2a", 0, 0, 0.3982], ["Ni", "4d", 0, 0.2623, 0.7026], ["Zn", "2b", 0, 0.5, 0.1972]], "relaxed_in": "r²SCAN", "before_relaxation": {"source": "a calculated one from the Open Quantum Materials Database", "space_group": "Imm2", "cell": {"a": 4.156, "b": 5.423, "c": 8.352}, "sites": [["Ca", "2a", 0, 0, 0], ["Gd", "2a", 0, 0, 0.4022], ["Ni", "4d", 0, 0.2672, 0.7038], ["Zn", "2b", 0, 0.5, 0.1993]]}}, "notes_on_the_results": {"notes": ["The formation energy is relative to fcc Ca, ferromagnetic hcp Gd, ferromagnetic fcc Ni and hcp Zn."]}, "run_times": {"relaxation_and_ground_state": ["The learned potential PET-OMat, first guess at the structure, which DFT may not use (5 atoms): 7 s on 4 vCPUs (AMD EPYC).", "r²SCAN single point, 9 runs (spin-polarised): from 11 s (5 atoms, 120 k-points) to 60 s (5 atoms, 1,152 k-points) on 4 vCPUs (Intel Xeon), summing to 4.5 min.", "r²SCAN single point, 8 runs (spin-polarised): from 14 s (10 atoms, 576 k-points) to 1.9 min (20 atoms, 288 k-points) on 16 vCPUs, summing to 5.3 min.", "r²SCAN relaxation, 5 runs (spin-polarised): from 11 s (5 atoms, 1,152 k-points, 4 steps) to 3.0 min (20 atoms, 288 k-points, 5 steps) on 16 vCPUs, summing to 5.0 min.", "r²SCAN single point with band energies (20 atoms, 288 k-points, bands at 164 k-points, spin-polarised): 5.5 min on 16 vCPUs (Intel Xeon).", "Together these used 4.5 vCPU-hours."]}}